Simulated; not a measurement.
{"material": "amorphous SiO₂/largely crystalline HfO₂ with an oxide layer of 75% Ta and 25% Ga", "family": "dipole layers between amorphous silica and largely crystalline hafnia", "design": {"dopant": "Ga", "codopant": "Ta", "share": 75}, "added_cations_1e14_per_cm2": {"Ga": 1.81, "Ta": 5.44}, "method": "Learned potentials made this structure. NEP89 quenched the two films, and PET-MAD relaxed them, and then, with every mass set to 25 u, melted the middle of the stack at 5000 K, held it at 3200 K for 4.5 ps, cooled it to 1400 K in 9 ps and then to 100 K, and relaxed it. r²SCAN at 500 eV (PAW, Γ point, dipole correction) then relaxed it for up to 12 steps, towards 0.12 eV/Å. Atoms tagged 0 stayed where the potentials put them, and those tagged 2 moved as one body. The undoped stacks' and crystalline oxides' values were calculated beforehand in the DFT code, with the same PAW files. A threshold shift is the vacuum step of a blank, which is the same stack with a layer of HfO₂, less this stack's.", "check_against_measurements": "This method missed its check: for six elements, differences between mean shifts were 0.32 V off, where 0.25 was allowed and predicting no change gives 0.44. That supports a large change's direction, and not its size. The other quantities are unchecked. No measured shift was compared for Ga.", "limits": "There is no silicon channel, gate metal or fixed charge, and the layer was put at the interface by hand. The potentials have no explicit long-range electrostatics. PET-MAD's energies favour large dipoles more than r²SCAN's do, so it probably exaggerates differences between layers. The slab's free faces can set its gap. The melt's height is fixed by an assumed volume for each oxide, which the added thickness mostly repeats.", "note": "This is one small glass. Its step scatters from glass to glass by 0.6 to 1.2 V, depending on the layer, so only the mean of many is a prediction. A state's shares are as the DFT code divides it among the atoms, and another division would give other shares.", "zero_of_the_shifts": "The blank only adds HfO₂ to HfO₂, which should shift nothing, yet its vacuum step lies 0.26 ± 0.05 V from that of the stack with no layer, for an unknown cause. So the zero of these shifts is unsure by about that much, and those from the blank were mostly more negative than the measured ones. This layer's mean shift is negative from the blank and positive from the stack with no layer, so the calculation doesn't show which way it moves a threshold.", "threshold_shift_of_all_cells_V": {"mean": -0.124, "standard_error": 0.075, "cells": 127, "mean_from_the_stack_with_no_layer": 0.145}, "r2SCAN": {"vacuum_step_hafnia_less_silica_eV": -1.51, "slab_gap_eV": 3.96, "highest_filled_state_shares": {"O": 0.95, "Si": 0.0, "Hf": 0.04, "Ta": 0.01, "Ga": 0.0}, "lowest_empty_state_shares": {"O": 0.35, "Si": 0.01, "Hf": 0.02, "Ta": 0.58, "Ga": 0.04}, "threshold_shift_V": 0.141, "largest_force_left_eV_per_angstrom": 0.113, "dopants": {"Ga": {"effective_coordination_number": 3.77, "oxygen_bond_angstrom": 1.832, "share_of_its_oxygens_on_Si": 0.75, "share_of_its_oxygens_on_Hf": 0.0}, "Ta": {"effective_coordination_number": 4.94, "oxygen_bond_angstrom": 1.943, "share_of_its_oxygens_on_Si": 0.14, "share_of_its_oxygens_on_Hf": 0.5}}, "Si_O_Si_bridges": 44, "oxygens_on_one_Si": 8, "O_O_bonds": 0}, "structure_from_the_learned_potentials": {"cell_angstrom": [10.5, 10.5, 30.0], "elements": "O O Si O O O O Si Si O O Si O O O Si O O Si Si Si O O Si O O O Si O O Si Si O O O O O Si Si O O O Si Si O O Si O O Si O O O O O O O O O Si O Si Si O O O O Si Si O O Si Hf O O O Hf Hf O O O Hf O Hf O Hf Hf O O Hf Hf O O O O Hf O O O O Hf Hf O Hf Hf O O O O O O O O O Hf Hf Hf Hf O O O O O Hf O O Hf O O O O Hf O O O Hf Hf O O O Hf O O O O O O Ta O O O Ta O Ga O O O Ta Ta O O Ta O O Ga O O O Ta O", "tags": "10001011101011000110110111110011001110110101000100010101111001010000100011221212111121222222212221121212211211221112122212211111111212221122122111111111111111111111111111", "positions_angstrom": [[9.665, 2.692, 10.872], [0.514, 7.755, 8.279], [7.578, 5.099, 6.318], [5.448, 2.96, 7.672], [9.806, 0.21, 11.523], [6.96, 9.418, 6.101], [10.037, 6.249, 10.167], [2.224, 5.504, 15.886], [2.613, 0.557, 9.743], [1.35, 4.02, 5.734], [2.71, 9.542, 16.867], [0.034, 3.964, 6.718], [1.223, 1.36, 9.91], [4.753, 2.282, 12.072], [3.249, 5.728, 5.964], [6.077, 6.374, 8.572], [7.47, 6.648, 5.744], [1.676, 4.75, 14.522], [10.169, 1.239, 10.325], [3.808, 7.034, 6.728], [8.087, 2.805, 11.257], [4.236, 1.636, 16.083], [5.039, 7.69, 5.899], [8.712, 9.52, 11.806], [2.358, 4.519, 11.739], [7.816, 9.433, 10.435], [7.388, 1.539, 10.583], [7.097, 5.47, 11.264], [6.71, 7.757, 8.005], [0.316, 5.029, 7.909], [6.824, 0.149, 10.026], [4.501, 0.704, 11.924], [4.504, 6.445, 8.102], [2.979, 3.756, 7.805], [7.658, 2.943, 12.799], [3.059, 0.301, 11.285], [8.37, 6.009, 12.102], [4.164, 3.02, 8.629], [1.963, 5.397, 13.059], [9.666, 8.228, 11.945], [4.05, 3.232, 5.481], [2.05, 5.903, 9.478], [5.555, 2.891, 6.066], [9.83, 6.654, 11.727], [9.461, 0.794, 8.912], [3.743, 1.508, 9.037], [9.966, 0.881, 7.382], [7.74, 9.729, 13.087], [0.534, 10.145, 7.07], [2.902, 4.169, 6.214], [2.411, 9.718, 8.809], [6.452, 6.418, 10.141], [6.595, 4.036, 5.554], [7.463, 4.107, 10.513], [0.008, 2.388, 7.106], [9.578, 2.9, 15.69], [5.828, 5.203, 12.362], [3.998, 6.462, 10.99], [0.61, 6.206, 12.628], [0.559, 6.25, 8.92], [9.084, 4.483, 6.152], [4.668, 6.49, 12.464], [1.488, 8.949, 7.724], [4.189, 4.076, 9.884], [8.576, 0.774, 6.572], [6.12, 1.372, 5.891], [6.996, 5.216, 7.853], [7.029, 0.372, 6.827], [3.127, 5.196, 10.444], [2.605, 8.134, 6.838], [6.599, 0.377, 8.451], [6.583, 7.89, 6.38], [1.699, 2.097, 19.261], [6.46, 4.887, 17.056], [6.512, 5.535, 24.511], [1.593, 0.287, 22.705], [4.386, 3.66, 20.376], [2.704, 9.034, 22.987], [10.093, 7.856, 15.149], [9.37, 3.786, 22.506], [5.401, 9.358, 15.456], [1.766, 5.397, 19.082], [5.281, 3.129, 18.508], [9.48, 3.742, 20.393], [4.07, 2.037, 24.475], [1.837, 9.192, 18.932], [0.118, 0.284, 24.092], [4.123, 0.288, 22.511], [9.319, 2.037, 24.466], [2.707, 2.037, 22.996], [7.954, 5.534, 22.983], [9.317, 5.54, 24.462], [6.514, 9.03, 24.511], [5.601, 1.957, 20.634], [1.261, 2.035, 24.519], [5.369, 0.281, 24.096], [4.121, 3.784, 22.512], [2.743, 7.307, 18.916], [1.253, 5.448, 17.151], [6.84, 3.782, 22.704], [4.266, 7.286, 20.324], [5.367, 7.282, 24.089], [8.404, 7.221, 18.841], [5.368, 3.783, 24.097], [7.956, 2.034, 22.989], [3.016, 2.068, 20.902], [2.394, 9.745, 14.41], [1.59, 3.785, 22.706], [2.934, 3.761, 18.984], [8.222, 5.562, 20.841], [9.368, 7.284, 22.5], [6.84, 0.283, 22.702], [1.576, 2.198, 17.098], [5.488, 5.41, 20.293], [6.93, 1.849, 18.995], [0.115, 3.785, 24.094], [6.917, 9.045, 19.035], [2.704, 5.537, 22.989], [1.26, 5.537, 24.513], [9.372, 0.289, 22.504], [0.25, 8.982, 20.259], [4.118, 7.282, 22.505], [6.513, 2.031, 24.515], [4.422, 0.254, 20.413], [8.224, 2.049, 20.743], [0.41, 0.445, 18.587], [9.6, 0.282, 20.322], [8.189, 0.145, 18.91], [0.437, 3.78, 19.059], [2.971, 9.025, 20.789], [2.943, 0.393, 19.047], [0.115, 7.284, 24.086], [8.183, 9.011, 20.827], [1.587, 7.285, 22.694], [4.07, 9.033, 24.462], [7.954, 9.034, 22.981], [6.888, 5.74, 18.923], [5.484, 10.405, 10.897], [6.838, 7.284, 22.694], [1.262, 9.032, 24.511], [9.534, 7.334, 20.509], [9.319, 9.035, 24.457], [4.069, 5.537, 24.467], [0.242, 1.948, 20.702], [2.248, 7.122, 15.553], [0.283, 5.844, 20.351], [5.716, 0.192, 18.713], [10.457, 1.495, 16.762], [0.407, 8.269, 17.538], [3.63, 4.768, 16.353], [3.032, 5.54, 20.852], [3.884, 10.39, 15.496], [5.692, 7.379, 18.707], [6.097, 9.257, 13.679], [3.393, 6.171, 13.405], [8.87, 5.608, 16.727], [7.821, 8.614, 16.916], [5.048, 3.501, 16.527], [9.237, 7.495, 16.801], [5.501, 8.998, 20.592], [4.728, 0.08, 13.433], [8.319, 3.69, 16.882], [5.528, 7.731, 12.9], [7.963, 3.961, 18.908], [5.892, 3.281, 13.046], [6.902, 2.421, 16.777], [9.109, 2.225, 17.99], [0.138, 10.422, 15.793], [1.274, 8.765, 15.621], [5.548, 3.632, 14.753]]}, "structure_after_r2SCAN": {"cell_angstrom": [10.5, 10.5, 30.0], "elements": "O O Si O O O O Si Si O O Si O O O Si O O Si Si Si O O Si O O O Si O O Si Si O O O O O Si Si O O O Si Si O O Si O O Si O O O O O O O O O Si O Si Si O O O O Si Si O O Si Hf O O O Hf Hf O O O Hf O Hf O Hf Hf O O Hf Hf O O O O Hf O O O O Hf Hf O Hf Hf O O O O O O O O O Hf Hf Hf Hf O O O O O Hf O O Hf O O O O Hf O O O Hf Hf O O O Hf O O O O O O Ta O O O Ta O Ga O O O Ta Ta O O Ta O O Ga O O O Ta O", "tags": "10001011101011000110110111110011001110110101000100010101111001010000100011221212111121222222212221121212211211221112122212211111111212221122122111111111111111111111111111", "positions_angstrom": [[9.69, 2.637, 10.892], [0.514, 7.755, 8.279], [7.578, 5.099, 6.318], [5.448, 2.96, 7.672], [9.848, 0.133, 11.502], [6.96, 9.418, 6.101], [10.042, 6.21, 10.163], [2.15, 5.105, 15.755], [2.624, 0.544, 9.737], [1.35, 4.02, 5.734], [2.614, 9.12, 16.706], [0.034, 3.964, 6.718], [1.239, 1.347, 9.914], [4.786, 2.131, 11.97], [3.249, 5.728, 5.964], [6.077, 6.374, 8.572], [7.47, 6.648, 5.744], [1.675, 4.406, 14.341], [10.191, 1.195, 10.326], [3.808, 7.034, 6.728], [8.111, 2.749, 11.239], [4.113, 1.291, 15.991], [5.039, 7.69, 5.899], [8.75, 9.446, 11.78], [2.335, 4.424, 11.593], [7.877, 9.373, 10.393], [7.405, 1.459, 10.62], [7.115, 5.397, 11.235], [6.71, 7.757, 8.005], [0.316, 5.029, 7.909], [6.859, 0.079, 10.011], [4.522, 0.552, 11.876], [4.504, 6.445, 8.102], [2.979, 3.756, 7.805], [7.68, 2.915, 12.778], [3.069, 0.197, 11.253], [8.378, 5.939, 12.09], [4.164, 3.02, 8.629], [1.968, 5.212, 12.966], [9.702, 8.153, 11.959], [4.05, 3.232, 5.481], [2.071, 5.938, 9.431], [5.555, 2.891, 6.066], [9.846, 6.578, 11.731], [9.461, 0.794, 8.912], [3.743, 1.508, 9.037], [9.966, 0.881, 7.382], [7.752, 9.635, 13.046], [0.534, 10.145, 7.07], [2.902, 4.169, 6.214], [2.411, 9.718, 8.809], [6.464, 6.374, 10.14], [6.595, 4.036, 5.554], [7.499, 4.044, 10.47], [0.008, 2.388, 7.106], [9.482, 2.411, 15.508], [5.834, 5.077, 12.307], [3.992, 6.432, 10.979], [0.635, 6.092, 12.602], [0.559, 6.25, 8.92], [9.084, 4.483, 6.152], [4.676, 6.358, 12.442], [1.488, 8.949, 7.724], [4.241, 4.097, 9.851], [8.576, 0.774, 6.572], [6.12, 1.372, 5.891], [6.996, 5.216, 7.853], [7.029, 0.372, 6.827], [3.134, 5.19, 10.375], [2.605, 8.134, 6.838], [6.599, 0.377, 8.451], [6.583, 7.89, 6.38], [1.614, 1.603, 19.072], [6.404, 4.455, 16.884], [6.424, 5.046, 24.319], [1.506, -0.202, 22.513], [4.292, 3.187, 20.201], [2.616, 8.545, 22.795], [10.04, 7.403, 14.968], [9.282, 3.296, 22.314], [5.362, 9.1, 15.384], [1.68, 4.904, 18.9], [5.255, 2.755, 18.381], [9.408, 3.257, 20.199], [3.982, 1.548, 24.283], [1.747, 8.698, 18.745], [0.03, -0.206, 23.9], [4.036, -0.201, 22.319], [9.231, 1.548, 24.274], [2.619, 1.548, 22.804], [7.866, 5.045, 22.791], [9.229, 5.05, 24.27], [6.426, 8.541, 24.319], [5.514, 1.473, 20.442], [1.173, 1.546, 24.327], [5.281, -0.208, 23.904], [4.033, 3.295, 22.32], [2.658, 6.822, 18.724], [1.13, 4.999, 16.977], [6.752, 3.293, 22.512], [4.18, 6.804, 20.136], [5.28, 6.793, 23.897], [8.327, 6.714, 18.63], [5.28, 3.294, 23.905], [7.868, 1.545, 22.796], [2.93, 1.588, 20.712], [2.365, 9.33, 14.262], [1.503, 3.296, 22.513], [2.856, 3.266, 18.786], [8.122, 5.083, 20.655], [9.28, 6.794, 22.308], [6.752, -0.206, 22.509], [1.48, 1.715, 16.907], [5.39, 4.952, 20.147], [6.847, 1.37, 18.794], [0.028, 3.296, 23.902], [6.82, 8.568, 18.827], [2.616, 5.047, 22.797], [1.172, 5.048, 24.321], [9.284, -0.201, 22.312], [0.154, 8.493, 20.059], [4.03, 6.793, 22.313], [6.425, 1.542, 24.323], [4.335, -0.222, 20.227], [8.135, 1.575, 20.53], [0.307, -0.032, 18.395], [9.51, -0.209, 20.125], [8.101, -0.344, 18.715], [0.364, 3.288, 18.88], [2.881, 8.536, 20.602], [2.85, -0.096, 18.873], [0.028, 6.795, 23.894], [8.086, 8.514, 20.627], [1.499, 6.796, 22.502], [3.983, 8.544, 24.269], [7.866, 8.544, 22.789], [6.79, 5.251, 18.768], [5.511, 10.266, 10.848], [6.75, 6.795, 22.502], [1.174, 8.542, 24.319], [9.435, 6.847, 20.314], [9.232, 8.546, 24.264], [3.981, 5.048, 24.274], [0.151, 1.453, 20.515], [2.196, 6.717, 15.45], [0.19, 5.364, 20.151], [5.624, -0.276, 18.518], [10.358, 1.019, 16.573], [0.312, 7.818, 17.345], [3.545, 4.393, 16.26], [2.935, 5.049, 20.657], [3.796, 10.037, 15.386], [5.604, 6.894, 18.533], [6.122, 9.113, 13.636], [3.409, 5.946, 13.353], [8.807, 5.125, 16.488], [7.738, 8.122, 16.712], [4.956, 3.104, 16.397], [9.158, 7.007, 16.6], [5.411, 8.523, 20.39], [4.713, -0.107, 13.372], [8.231, 3.232, 16.7], [5.556, 7.575, 12.892], [7.942, 3.528, 18.698], [5.89, 3.159, 12.935], [6.787, 1.978, 16.61], [9.006, 1.741, 17.8], [0.042, 9.967, 15.57], [1.201, 8.343, 15.435], [5.445, 3.298, 14.64]]}, "run_times": ["melt and quench of 2 cells with the learned potential PET-MAD, 64 runs (170 atoms): 2,412 to 5,219 s each on 4 vCPUs (AMD EPYC, Intel Xeon).", "r²SCAN relaxation, 128 runs (170 atoms): 120 to 754 s each on 16 vCPUs (AMD EPYC, Intel Xeon).", "HSE06 single point, 4 runs (170 atoms): 473 to 785 s each on 16 vCPUs (AMD EPYC, Intel Xeon)."]}